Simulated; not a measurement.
{"series": "Core levels after a step on several surfaces: AlMe₂(OiPr) monomer binds at X–H and loses Me as CH₄", "what_changes": "the surface", "about": "These values are gathered from the members' own records, and the series may have further members that aren't given here. A pair of members is compared in the methods that have both. The methods disagree on it if two put it in opposite orders, each by more than any stated margin, and it's otherwise too close to tell if one is within that margin. Signs are counted likewise. A percentage is null where the mean size is within the margin. Agreement between methods doesn't show that they're right.", "quantities": [{"quantity": "Al 2p3/2 binding energy from the clean face's vacuum level, in eV", "methods_and_checks": ["Plane-wave PAW DFT in VASP 6.6.1, as the difference of total energies with and without a core hole, corrected on a surface for the hole's periodic images. Each functional takes the same structure, which r²SCAN+rVV10 in our DFT code relaxed, mostly from a learned potential's proposal. Each element's binding energies are tied to one measured line, so the functionals' agreement on their size shows little, and it's their changes between members that test them. The runs have a frozen core, and on our test molecules r²SCAN's 2p shifts of Al, Si, P and S were on average 6 to 7% larger than all-electron PySCF's, by up to 0.6 eV, and some metals' were off by as large a share or more. A small shift whose initial- and final-state parts nearly cancel can be off by a larger one. A member with unlike atoms of an element gives the sort that its note names. Unless the quantity names an element, that atom can be of another element from one member to the next, as the one that binds comes first. Outside metals each face has its own zero, its vacuum level, so a change of binding energy between faces includes that of their potentials, and spectra wouldn't show it as it stands. Members can differ in their site and coverage, and their own records have the known errors."], "members": [{"member": "AlN(10-10), with one NH₂ on each top Al and one H on each top N", "note": "2p3/2 of Al in C4H10AlO, bonded to O and C, and to 2 N of the surface; its own record has a doubt; its sort is unchecked against measurements", "r²SCAN": 77.58, "HSE06": 77.53, "PBEsol": 77.38}, {"member": "Ge(100)-(2×1), with one H on each dimer atom", "note": "2p3/2 of Al in C4H10AlO, bonded to O and C, and to Ge of the surface; its sort is unchecked against measurements", "r²SCAN": 78.13, "HSE06": 78.13, "PBEsol": 78.04}, {"member": "Ge(100)-(2×1), with one OH and one H on each dimer, and every OH on the same side of the row", "note": "2p3/2 of Al in C4H10AlO, bonded to O and C, and to 2 O of the surface; its sort is unchecked against measurements", "r²SCAN": 77.83, "HSE06": 77.78, "PBEsol": 77.71}, {"member": "Si(100)-(2×1), with one H on each dimer atom", "note": "2p3/2 of Al in C4H10AlO, bonded to O and C, and to Si of the surface; its sort is unchecked against measurements", "r²SCAN": 78.16, "HSE06": 78.17, "PBEsol": 78.09}, {"member": "Si₀.₅Ge₀.₅(100)-(2×1), with one H on each dimer atom", "note": "2p3/2 of Al in C4H10AlO, bonded to O and C, and to Si of the surface; its sort is unchecked against measurements", "r²SCAN": 78.09, "HSE06": 78.11, "PBEsol": 78.02}, {"member": "amorphous HfO₂ with 6.7 OH per nm²", "note": "2p3/2 of Al in C4H10AlO, bonded to O and C, and to 2 O of the surface; its sort is unchecked against measurements", "r²SCAN": 77.96, "HSE06": 77.93, "PBEsol": 77.81}, {"member": "amorphous SiO₂ with 4.1 OH per nm²", "note": "2p3/2 of Al in C4H10AlO, bonded to O and C, and to 2 O of the surface; its sort is unchecked against measurements", "r²SCAN": 79.62, "HSE06": 79.6, "PBEsol": 79.49}, {"member": "amorphous Ta₂O₅ with 4.7 OH per nm²", "note": "2p3/2 of Al in C4H10AlO, bonded to O and C, and to 2 O of the surface; its sort is unchecked against measurements", "r²SCAN": 78.21, "HSE06": 78.2, "PBEsol": 78.05}, {"member": "chlorinated α-Al₂O₃(0001), with 5.1 terminal Cl and 5.1 bridging OH per nm²", "note": "2p3/2 of Al in C4H10AlO, bonded to O and C, and to 3 O of the surface; its sort is unchecked against measurements", "r²SCAN": 81.23, "HSE06": 81.19, "PBEsol": 80.9}, {"member": "hydroxylated anatase TiO₂(001), with 4.7 terminal OH per nm²", "note": "2p3/2 of Al in C4H10AlO, bonded to O and C, and to 2 O of the surface; its sort is unchecked against measurements", "r²SCAN": 78.75, "HSE06": 78.74, "PBEsol": 78.62}, {"member": "hydroxylated hexagonal La₂O₃(0001), with 10.0 OH per nm²", "note": "2p3/2 of Al in C4H10AlO, bonded to O and C, and to 2 O of the surface; its own record has a doubt; its sort is unchecked against measurements. Its energy was slow to settle, as La₂O₃'s is without a hole too.", "r²SCAN": 76.8, "HSE06": 76.75, "PBEsol": 76.67}, {"member": "hydroxylated monoclinic HfO₂(-111), with 2.3 terminal OH, 2.3 bridging OH and 2.3 H₂O per nm²", "note": "2p3/2 of Al in C4H10AlO, bonded to O and C, and to 2 O of the surface; its own record has a doubt; its sort is unchecked against measurements", "r²SCAN": 78.83, "HSE06": 78.81, "PBEsol": 78.66}, {"member": "hydroxylated monoclinic ZrO₂(001), with 7.5 bridging OH per nm²", "note": "2p3/2 of Al in C4H10AlO, bonded to O and C, and to 3 O of the surface; its sort is unchecked against measurements", "r²SCAN": 78.35, "HSE06": 78.32, "PBEsol": 78.17}, {"member": "hydroxylated wurtzite ZnO(0001), with 5.6 bridging OH per nm²", "note": "2p3/2 of Al in C4H10AlO, bonded to O and C, and to 2 O of the surface; its own record has a doubt; its sort is unchecked against measurements", "r²SCAN": 76.14, "HSE06": 76.02, "PBEsol": 76.07}, {"member": "hydroxylated wurtzite ZnO(10-10), with 3.0 terminal OH, 3.0 bridging OH and 3.0 H₂O per nm²", "note": "2p3/2 of Al in C4H10AlO, bonded to O and C, and to 2 O of the surface; its sort is unchecked against measurements", "r²SCAN": 78.22, "HSE06": 78.24, "PBEsol": 78.03}, {"member": "hydroxylated α-Al₂O₃(0001), with 15.3 bridging OH per nm²", "note": "2p3/2 of Al in C4H10AlO, bonded to O and C, and to 3 O of the surface; its sort is unchecked against measurements", "r²SCAN": 77.53, "HSE06": 77.47, "PBEsol": 77.37}, {"member": "hydroxylated β-Ga₂O₃(010), with 5.8 terminal OH and 5.8 bridging OH per nm²", "note": "2p3/2 of Al in C4H10AlO, bonded to O and C, and to 3 O of the surface; its sort is unchecked against measurements", "r²SCAN": 78.94, "HSE06": 78.92, "PBEsol": 78.73}, {"member": "α-cristobalite SiO₂(101) with 4.9 NH₂ per nm²", "note": "2p3/2 of Al in C4H10AlO, bonded to O and C, and to 2 N of the surface; its sort is unchecked against measurements", "r²SCAN": 77.59, "HSE06": 77.54, "PBEsol": 77.46}, {"member": "α-cristobalite SiO₂(101) with 4.9 single silanols per nm²", "note": "2p3/2 of Al in C4H10AlO, bonded to O and C, and to 2 O of the surface; its sort is unchecked against measurements", "r²SCAN": 79.44, "HSE06": 79.42, "PBEsol": 79.3}, {"member": "β-Si₃N₄(0001) with 6.0 NH₂ and 6.0 NH per nm²", "note": "2p3/2 of Al in C4H10AlO, bonded to O and C, and to 3 N of the surface; its sort is unchecked against measurements", "r²SCAN": 77.26, "HSE06": 77.19, "PBEsol": 77.09}], "agreement": {"margin": 0.1, "all methods": {"on_each_member's_sign": {"agree": 20, "disagree": 0}, "on_each_pair's_order": {"agree": 172, "disagree": 0, "too_close_to_tell": 18}}, "HSE06 against r²SCAN": {"on_each_member's_sign": {"agree": 20, "disagree": 0}, "on_each_pair's_order": {"agree": 176, "disagree": 0, "too_close_to_tell": 14}, "mean_difference": -0.03, "mean_absolute_difference_as_percent_of_the_mean_size": 0.0, "mean_absolute_difference_in_changes_between_members_as_percent_of_their_mean_size": 3.1}, "PBEsol against r²SCAN": {"on_each_member's_sign": {"agree": 20, "disagree": 0}, "on_each_pair's_order": {"agree": 173, "disagree": 0, "too_close_to_tell": 17}, "mean_difference": -0.15, "mean_absolute_difference_as_percent_of_the_mean_size": 0.2, "mean_absolute_difference_in_changes_between_members_as_percent_of_their_mean_size": 5.4}}}, {"quantity": "O 1s binding energy from the clean face's vacuum level, in eV", "methods_and_checks": ["Plane-wave PAW DFT in VASP 6.6.1, as the difference of total energies with and without a core hole, corrected on a surface for the hole's periodic images. Each functional takes the same structure, which r²SCAN+rVV10 in our DFT code relaxed, mostly from a learned potential's proposal. Each element's binding energies are tied to one measured line, so the functionals' agreement on their size shows little, and it's their changes between members that test them. The runs have a frozen core, and on our test molecules r²SCAN's 2p shifts of Al, Si, P and S were on average 6 to 7% larger than all-electron PySCF's, by up to 0.6 eV, and some metals' were off by as large a share or more. A small shift whose initial- and final-state parts nearly cancel can be off by a larger one. A member with unlike atoms of an element gives the sort that its note names. Unless the quantity names an element, that atom can be of another element from one member to the next, as the one that binds comes first. Outside metals each face has its own zero, its vacuum level, so a change of binding energy between faces includes that of their potentials, and spectra wouldn't show it as it stands. Members can differ in their site and coverage, and their own records have the known errors."], "members": [{"member": "AlN(10-10), with one NH₂ on each top Al and one H on each top N", "note": "1s of O in C4H10AlO, bonded to C and Al; its own record has a doubt; its sort is unchecked against measurements", "r²SCAN": 535.32, "HSE06": 535.27, "PBEsol": 535.38}, {"member": "Ge(100)-(2×1), with one H on each dimer atom", "note": "1s of O in C4H10AlO, bonded to C and Al; its sort is unchecked against measurements", "r²SCAN": 535.79, "HSE06": 535.72, "PBEsol": 535.87}, {"member": "Ge(100)-(2×1), with one OH and one H on each dimer, and every OH on the same side of the row", "note": "1s of O in C4H10AlO, bonded to C and Al; its sort is unchecked against measurements", "r²SCAN": 535.06, "HSE06": 535.01, "PBEsol": 535.17}, {"member": "Si(100)-(2×1), with one H on each dimer atom", "note": "1s of O in C4H10AlO, bonded to C and Al; its sort is unchecked against measurements", "r²SCAN": 535.78, "HSE06": 535.71, "PBEsol": 535.87}, {"member": "Si₀.₅Ge₀.₅(100)-(2×1), with one H on each dimer atom", "note": "1s of O in C4H10AlO, bonded to C and Al; its sort is unchecked against measurements", "r²SCAN": 535.75, "HSE06": 535.68, "PBEsol": 535.84}, {"member": "amorphous HfO₂ with 6.7 OH per nm²", "note": "1s of O in C4H10AlO, bonded to C and Al, and to Hf of the surface; its sort is unchecked against measurements", "r²SCAN": 536.29, "HSE06": 536.29, "PBEsol": 536.36}, {"member": "amorphous SiO₂ with 4.1 OH per nm²", "note": "1s of O in C4H10AlO, bonded to C and Al; its sort is unchecked against measurements", "r²SCAN": 537.05, "HSE06": 537.03, "PBEsol": 537.18}, {"member": "amorphous Ta₂O₅ with 4.7 OH per nm²", "note": "1s of O in C4H10AlO, bonded to C and Al; its sort is unchecked against measurements", "r²SCAN": 535.67, "HSE06": 535.65, "PBEsol": 535.79}, {"member": "chlorinated α-Al₂O₃(0001), with 5.1 terminal Cl and 5.1 bridging OH per nm²", "note": "1s of O in C4H10AlO, bonded to C and Al, and to Al of the surface; its sort is unchecked against measurements", "r²SCAN": 538.68, "HSE06": 538.66, "PBEsol": 538.66}, {"member": "hydroxylated anatase TiO₂(001), with 4.7 terminal OH per nm²", "note": "1s of O in C4H10AlO, bonded to C and Al; its sort is unchecked against measurements", "r²SCAN": 536.91, "HSE06": 536.89, "PBEsol": 537.0}, {"member": "hydroxylated hexagonal La₂O₃(0001), with 10.0 OH per nm²", "note": "1s of O in C4H10AlO, bonded to C and Al, and to La of the surface; its own record has a doubt; its sort is unchecked against measurements. Its energy was slow to settle, as La₂O₃'s is without a hole too.", "r²SCAN": 535.03, "HSE06": 535.0, "PBEsol": 535.12}, {"member": "hydroxylated monoclinic HfO₂(-111), with 2.3 terminal OH, 2.3 bridging OH and 2.3 H₂O per nm²", "note": "1s of O in C4H10AlO, bonded to C and Al, and to Hf of the surface; its own record has a doubt; its sort is unchecked against measurements", "r²SCAN": 536.53, "HSE06": 536.52, "PBEsol": 536.61}, {"member": "hydroxylated monoclinic ZrO₂(001), with 7.5 bridging OH per nm²", "note": "1s of O in C4H10AlO, bonded to C and Al, and to Zr of the surface; its sort is unchecked against measurements", "r²SCAN": 536.03, "HSE06": 536.03, "PBEsol": 536.14}, {"member": "hydroxylated wurtzite ZnO(0001), with 5.6 bridging OH per nm²", "note": "1s of O in C4H10AlO, bonded to C and Al, and to Zn of the surface; its own record has a doubt; its sort is unchecked against measurements", "r²SCAN": 534.77, "HSE06": 534.69, "PBEsol": 534.87}, {"member": "hydroxylated wurtzite ZnO(10-10), with 3.0 terminal OH, 3.0 bridging OH and 3.0 H₂O per nm²", "note": "1s of O in C4H10AlO, bonded to C and Al; its sort is unchecked against measurements", "r²SCAN": 535.82, "HSE06": 535.83, "PBEsol": 535.87}, {"member": "hydroxylated α-Al₂O₃(0001), with 15.3 bridging OH per nm²", "note": "1s of O in C4H10AlO, bonded to C and Al; its sort is unchecked against measurements", "r²SCAN": 534.63, "HSE06": 534.55, "PBEsol": 534.8}, {"member": "hydroxylated β-Ga₂O₃(010), with 5.8 terminal OH and 5.8 bridging OH per nm²", "note": "1s of O in C4H10AlO, bonded to C and Al, and to Ga of the surface; its sort is unchecked against measurements", "r²SCAN": 536.57, "HSE06": 536.55, "PBEsol": 536.62}, {"member": "α-cristobalite SiO₂(101) with 4.9 NH₂ per nm²", "note": "1s of O in C4H10AlO, bonded to C and Al; its sort is unchecked against measurements", "r²SCAN": 535.05, "HSE06": 535.0, "PBEsol": 535.17}, {"member": "α-cristobalite SiO₂(101) with 4.9 single silanols per nm²", "note": "1s of O in C4H10AlO, bonded to C and Al; its sort is unchecked against measurements", "r²SCAN": 536.74, "HSE06": 536.7, "PBEsol": 536.85}, {"member": "β-Si₃N₄(0001) with 6.0 NH₂ and 6.0 NH per nm²", "note": "1s of O in C4H10AlO, bonded to C and Al; its sort is unchecked against measurements", "r²SCAN": 534.76, "HSE06": 534.7, "PBEsol": 534.89}], "agreement": {"margin": 0.1, "all methods": {"on_each_member's_sign": {"agree": 20, "disagree": 0}, "on_each_pair's_order": {"agree": 173, "disagree": 0, "too_close_to_tell": 17}}, "HSE06 against r²SCAN": {"on_each_member's_sign": {"agree": 20, "disagree": 0}, "on_each_pair's_order": {"agree": 176, "disagree": 0, "too_close_to_tell": 14}, "mean_difference": -0.0375, "mean_absolute_difference_as_percent_of_the_mean_size": 0.0, "mean_absolute_difference_in_changes_between_members_as_percent_of_their_mean_size": 3.0}, "PBEsol against r²SCAN": {"on_each_member's_sign": {"agree": 20, "disagree": 0}, "on_each_pair's_order": {"agree": 173, "disagree": 0, "too_close_to_tell": 17}, "mean_difference": 0.0915, "mean_absolute_difference_as_percent_of_the_mean_size": 0.0, "mean_absolute_difference_in_changes_between_members_as_percent_of_their_mean_size": 3.9}}}, {"quantity": "C 1s binding energy from the clean face's vacuum level, in eV", "methods_and_checks": ["Plane-wave PAW DFT in VASP 6.6.1, as the difference of total energies with and without a core hole, corrected on a surface for the hole's periodic images. Each functional takes the same structure, which r²SCAN+rVV10 in our DFT code relaxed, mostly from a learned potential's proposal. Each element's binding energies are tied to one measured line, so the functionals' agreement on their size shows little, and it's their changes between members that test them. The runs have a frozen core, and on our test molecules r²SCAN's 2p shifts of Al, Si, P and S were on average 6 to 7% larger than all-electron PySCF's, by up to 0.6 eV, and some metals' were off by as large a share or more. A small shift whose initial- and final-state parts nearly cancel can be off by a larger one. A member with unlike atoms of an element gives the sort that its note names. Unless the quantity names an element, that atom can be of another element from one member to the next, as the one that binds comes first. Outside metals each face has its own zero, its vacuum level, so a change of binding energy between faces includes that of their potentials, and spectra wouldn't show it as it stands. Members can differ in their site and coverage, and their own records have the known errors."], "members": [{"member": "AlN(10-10), with one NH₂ on each top Al and one H on each top N", "note": "1s of C in C4H10AlO, bonded to 3 H and Al; its own record has a doubt; its sort is unchecked against measurements", "r²SCAN": 287.86, "HSE06": 287.9, "PBEsol": 287.88}, {"member": "Ge(100)-(2×1), with one H on each dimer atom", "note": "1s of C in C4H10AlO, bonded to 3 H and Al; its sort is unchecked against measurements", "r²SCAN": 288.36, "HSE06": 288.38, "PBEsol": 288.41}, {"member": "Ge(100)-(2×1), with one OH and one H on each dimer, and every OH on the same side of the row", "note": "1s of C in C4H10AlO, bonded to H, O and 2 C; its sort is unchecked against measurements", "r²SCAN": 290.61, "HSE06": 290.66, "PBEsol": 290.63}, {"member": "Si(100)-(2×1), with one H on each dimer atom", "note": "1s of C in C4H10AlO, bonded to 3 H and Al; its sort is unchecked against measurements", "r²SCAN": 288.37, "HSE06": 288.4, "PBEsol": 288.44}, {"member": "Si₀.₅Ge₀.₅(100)-(2×1), with one H on each dimer atom", "note": "1s of C in C4H10AlO, bonded to 3 H and Al; its sort is unchecked against measurements", "r²SCAN": 288.31, "HSE06": 288.33, "PBEsol": 288.37}, {"member": "amorphous HfO₂ with 6.7 OH per nm²", "note": "1s of C in C4H10AlO, bonded to H, O and 2 C; its sort is unchecked against measurements", "r²SCAN": 291.09, "HSE06": 291.17, "PBEsol": 291.07}, {"member": "amorphous SiO₂ with 4.1 OH per nm²", "note": "1s of C in C4H10AlO, bonded to 3 H and Al; its sort is unchecked against measurements", "r²SCAN": 289.12, "HSE06": 289.16, "PBEsol": 289.21}, {"member": "amorphous Ta₂O₅ with 4.7 OH per nm²", "note": "1s of C in C4H10AlO, bonded to 3 H and Al; its sort is unchecked against measurements", "r²SCAN": 287.93, "HSE06": 287.98, "PBEsol": 288.0}, {"member": "chlorinated α-Al₂O₃(0001), with 5.1 terminal Cl and 5.1 bridging OH per nm²", "note": "1s of C in C4H10AlO, bonded to 3 H and Al; its sort is unchecked against measurements", "r²SCAN": 289.6, "HSE06": 289.65, "PBEsol": 289.6}, {"member": "hydroxylated anatase TiO₂(001), with 4.7 terminal OH per nm²", "note": "1s of C in C4H10AlO, bonded to H, O and 2 C; its sort is unchecked against measurements", "r²SCAN": 291.66, "HSE06": 291.73, "PBEsol": 291.67}, {"member": "hydroxylated hexagonal La₂O₃(0001), with 10.0 OH per nm²", "note": "1s of C in C4H10AlO, bonded to H, O and 2 C; its own record has a doubt; its sort is unchecked against measurements. Its energy was slow to settle, as La₂O₃'s is without a hole too.", "r²SCAN": 290.37, "HSE06": 290.43, "PBEsol": 290.36}, {"member": "hydroxylated monoclinic HfO₂(-111), with 2.3 terminal OH, 2.3 bridging OH and 2.3 H₂O per nm²", "note": "1s of C in C4H10AlO, bonded to H, O and 2 C; its own record has a doubt; its sort is unchecked against measurements", "r²SCAN": 291.43, "HSE06": 291.5, "PBEsol": 291.4}, {"member": "hydroxylated monoclinic ZrO₂(001), with 7.5 bridging OH per nm²", "note": "1s of C in C4H10AlO, bonded to H, O and 2 C; its sort is unchecked against measurements", "r²SCAN": 290.96, "HSE06": 291.04, "PBEsol": 290.98}, {"member": "hydroxylated wurtzite ZnO(0001), with 5.6 bridging OH per nm²", "note": "1s of C in C4H10AlO, bonded to H, O and 2 C; its own record has a doubt; its sort is unchecked against measurements", "r²SCAN": 289.83, "HSE06": 289.86, "PBEsol": 289.83}, {"member": "hydroxylated wurtzite ZnO(10-10), with 3.0 terminal OH, 3.0 bridging OH and 3.0 H₂O per nm²", "note": "1s of C in C4H10AlO, bonded to H, O and 2 C; its sort is unchecked against measurements", "r²SCAN": 290.94, "HSE06": 291.06, "PBEsol": 290.89}, {"member": "hydroxylated α-Al₂O₃(0001), with 15.3 bridging OH per nm²", "note": "1s of C in C4H10AlO, bonded to 3 H and Al; its sort is unchecked against measurements", "r²SCAN": 287.41, "HSE06": 287.44, "PBEsol": 287.53}, {"member": "hydroxylated β-Ga₂O₃(010), with 5.8 terminal OH and 5.8 bridging OH per nm²", "note": "1s of C in C4H10AlO, bonded to H, O and 2 C; its sort is unchecked against measurements", "r²SCAN": 291.39, "HSE06": 291.47, "PBEsol": 291.36}, {"member": "α-cristobalite SiO₂(101) with 4.9 NH₂ per nm²", "note": "1s of C in C4H10AlO, bonded to 3 H and Al; its sort is unchecked against measurements", "r²SCAN": 287.85, "HSE06": 287.88, "PBEsol": 287.93}, {"member": "α-cristobalite SiO₂(101) with 4.9 single silanols per nm²", "note": "1s of C in C4H10AlO, bonded to H, O and 2 C; its sort is unchecked against measurements", "r²SCAN": 291.72, "HSE06": 291.77, "PBEsol": 291.74}, {"member": "β-Si₃N₄(0001) with 6.0 NH₂ and 6.0 NH per nm²", "note": "1s of C in C4H10AlO, bonded to 3 H and Al; its sort is unchecked against measurements", "r²SCAN": 287.4, "HSE06": 287.43, "PBEsol": 287.5}], "agreement": {"margin": 0.1, "all methods": {"on_each_member's_sign": {"agree": 20, "disagree": 0}, "on_each_pair's_order": {"agree": 179, "disagree": 0, "too_close_to_tell": 11}}, "HSE06 against r²SCAN": {"on_each_member's_sign": {"agree": 20, "disagree": 0}, "on_each_pair's_order": {"agree": 180, "disagree": 0, "too_close_to_tell": 10}, "mean_difference": 0.0515, "mean_absolute_difference_as_percent_of_the_mean_size": 0.0, "mean_absolute_difference_in_changes_between_members_as_percent_of_their_mean_size": 1.6}, "PBEsol against r²SCAN": {"on_each_member's_sign": {"agree": 20, "disagree": 0}, "on_each_pair's_order": {"agree": 179, "disagree": 0, "too_close_to_tell": 11}, "mean_difference": 0.0295, "mean_absolute_difference_as_percent_of_the_mean_size": 0.0, "mean_absolute_difference_in_changes_between_members_as_percent_of_their_mean_size": 3.1}}}, {"quantity": "shift from the substrate's own line, of a surface atom that the species has changed, in eV", "methods_and_checks": ["Plane-wave PAW DFT in VASP 6.6.1, as the difference of total energies with and without a core hole, corrected on a surface for the hole's periodic images. Each functional takes the same structure, which r²SCAN+rVV10 in our DFT code relaxed, mostly from a learned potential's proposal. Each element's binding energies are tied to one measured line, so the functionals' agreement on their size shows little, and it's their changes between members that test them. The runs have a frozen core, and on our test molecules r²SCAN's 2p shifts of Al, Si, P and S were on average 6 to 7% larger than all-electron PySCF's, by up to 0.6 eV, and some metals' were off by as large a share or more. A small shift whose initial- and final-state parts nearly cancel can be off by a larger one. A member with unlike atoms of an element gives the sort that its note names. Unless the quantity names an element, that atom can be of another element from one member to the next, as the one that binds comes first. Outside metals each face has its own zero, its vacuum level, so a change of binding energy between faces includes that of their potentials, and spectra wouldn't show it as it stands. Members can differ in their site and coverage, and their own records have the known errors."], "members": [{"member": "AlN(10-10), with one NH₂ on each top Al and one H on each top N", "note": "1s of surface N bonded to 3 Al, and to Al of the species; its own record has a doubt; its sort is unchecked against measurements", "r²SCAN": 0.1, "HSE06": 0.1, "PBEsol": 0.11}, {"member": "Ge(100)-(2×1), with one H on each dimer atom", "note": "3d5/2 of surface Ge bonded to 3 Ge, and to Al of the species; its sort is unchecked against measurements", "r²SCAN": -0.21, "HSE06": -0.18, "PBEsol": -0.2}, {"member": "Si(100)-(2×1), with one H on each dimer atom", "note": "2p3/2 of surface Si bonded to 3 Si, and to Al of the species; its sort is unchecked against measurements", "r²SCAN": -0.16, "HSE06": -0.14, "PBEsol": -0.14}, {"member": "Si₀.₅Ge₀.₅(100)-(2×1), with one H on each dimer atom", "note": "2p3/2 of surface Si bonded to 2 Si and Ge, and to Al of the species; its sort is unchecked against measurements", "r²SCAN": -0.26, "HSE06": -0.23, "PBEsol": -0.24}, {"member": "TiN(111), with a full layer of NH in the places of the next N", "note": "1s of surface N bonded to 3 Ti, and to Al of the species; its sort is unchecked against measurements", "r²SCAN": -1.31, "RPBE": -1.32, "PBEsol": -1.33}, {"member": "amorphous HfO₂ with 6.7 OH per nm²", "note": "1s of surface O bonded to Hf, and to Al of the species; its sort is unchecked against measurements", "r²SCAN": -0.11, "HSE06": -0.13, "PBEsol": -0.16}, {"member": "amorphous SiO₂ with 4.1 OH per nm²", "note": "1s of surface O bonded to Si, and to Al of the species; its sort is unchecked against measurements", "r²SCAN": -1.13, "HSE06": -1.12, "PBEsol": -1.04}, {"member": "amorphous Ta₂O₅ with 4.7 OH per nm²", "note": "1s of surface O bonded to H and Ta, and to Al of the species; its sort is unchecked against measurements", "r²SCAN": 1.75, "HSE06": 1.68, "PBEsol": 1.59}, {"member": "chlorinated α-Al₂O₃(0001), with 5.1 terminal Cl and 5.1 bridging OH per nm²", "note": "1s of surface O bonded to 3 Al, and to Al of the species; the mean of 1 at 0.09 and 2 at 0.63 in r²SCAN; its sort is unchecked against measurements", "r²SCAN": 0.45, "HSE06": 0.45, "PBEsol": 0.43}, {"member": "hydroxylated anatase TiO₂(001), with 4.7 terminal OH per nm²", "note": "1s of surface O bonded to Ti, and to Al of the species; its sort is unchecked against measurements", "r²SCAN": -0.13, "HSE06": -0.22, "PBEsol": -0.11}, {"member": "hydroxylated hexagonal La₂O₃(0001), with 10.0 OH per nm²", "note": "1s of surface O bonded to 3 La, and to Al of the species; its own record has a doubt; its sort is unchecked against measurements. Its energy was slow to settle, as La₂O₃'s is without a hole too.", "r²SCAN": 0.74, "HSE06": 0.78, "PBEsol": 0.64}, {"member": "hydroxylated monoclinic HfO₂(-111), with 2.3 terminal OH, 2.3 bridging OH and 2.3 H₂O per nm²", "note": "1s of surface O bonded to H and Hf, and to Al of the species; the mean of 1 at 2.33 and 1 at 2.59 in r²SCAN; its own record has a doubt; its sort is unchecked against measurements", "r²SCAN": 2.46, "HSE06": 2.45, "PBEsol": 2.26}, {"member": "hydroxylated monoclinic ZrO₂(001), with 7.5 bridging OH per nm²", "note": "1s of surface O bonded to 2 Zr, and to Al of the species; the mean of 1 at -0.10 and 1 at 0.42 in r²SCAN; its sort is unchecked against measurements", "r²SCAN": 0.16, "HSE06": 0.14, "PBEsol": 0.14}, {"member": "hydroxylated wurtzite ZnO(0001), with 5.6 bridging OH per nm²", "note": "1s of surface O bonded to 2 Zn, and to Al of the species; its own record has a doubt; its sort is unchecked against measurements. Its polar slab has a field that, by a PBEsol test of one ending, lowers the top's lines against the substrate's own by roughly 0.2 eV, which can be most of a shift.", "r²SCAN": -0.87, "HSE06": -0.86, "PBEsol": -0.9}, {"member": "hydroxylated wurtzite ZnO(10-10), with 3.0 terminal OH, 3.0 bridging OH and 3.0 H₂O per nm²", "note": "1s of surface O bonded to H and Zn, and to Al of the species; the mean of 1 at 1.30 and 1 at 2.36 in r²SCAN; its sort is unchecked against measurements", "r²SCAN": 1.83, "HSE06": 1.85, "PBEsol": 1.65}, {"member": "hydroxylated α-Al₂O₃(0001), with 15.3 bridging OH per nm²", "note": "1s of surface O bonded to 2 Al, and to Al of the species; its sort is unchecked against measurements", "r²SCAN": -0.33, "HSE06": -0.33, "PBEsol": -0.33}, {"member": "hydroxylated β-Ga₂O₃(010), with 5.8 terminal OH and 5.8 bridging OH per nm²", "note": "1s of surface O bonded to 2 Ga, and to Al of the species; its sort is unchecked against measurements", "r²SCAN": -0.07, "HSE06": -0.09, "PBEsol": -0.05}, {"member": "α-cristobalite SiO₂(101) with 4.9 single silanols per nm²", "note": "1s of surface O bonded to Si, and to Al of the species; its sort is unchecked against measurements", "r²SCAN": -1.23, "HSE06": -1.25, "PBEsol": -1.18}, {"member": "β-Si₃N₄(0001) with 6.0 NH₂ and 6.0 NH per nm²", "note": "1s of surface N bonded to 2 Si, and to Al of the species; its sort is unchecked against measurements", "r²SCAN": -0.5, "HSE06": -0.49, "PBEsol": -0.46}], "agreement": {"margin": 0.1, "all methods": {"on_each_member's_sign": {"agree": 17, "disagree": 0, "too_close_to_tell": 2}, "on_each_pair's_order": {"agree": 152, "disagree": 0, "too_close_to_tell": 19}}, "PBEsol against r²SCAN": {"on_each_member's_sign": {"agree": 17, "disagree": 0, "too_close_to_tell": 2}, "on_each_pair's_order": {"agree": 154, "disagree": 0, "too_close_to_tell": 17}, "mean_difference": -0.0263, "mean_absolute_difference_as_percent_of_the_mean_size": 7.7, "mean_absolute_difference_in_changes_between_members_as_percent_of_their_mean_size": 7.6}, "HSE06 against r²SCAN": {"on_each_member's_sign": {"agree": 16, "disagree": 0, "too_close_to_tell": 2}, "on_each_pair's_order": {"agree": 135, "disagree": 0, "too_close_to_tell": 18}, "mean_difference": -0.00444, "mean_absolute_difference_as_percent_of_the_mean_size": 3.4, "mean_absolute_difference_in_changes_between_members_as_percent_of_their_mean_size": 3.3}}}]}